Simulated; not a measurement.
{"formula": "TiFeIrAl", "space_group": "F-43m", "property": "effective masses", "method": {"name": "r²SCAN without spin–orbit coupling or phonons, as the bare bands' conductivity masses, averaged over each edge's carriers at 300 K", "program": "The DFT code and BoltzTraP2 26.3.1", "known_error": "We have no test on the edges of a gap that may lie between d levels, whose masses depend strongly on the functional."}, "notes": ["The distance to the next band is the least at one k-point, among the states within 0.1 eV of the edge.", "Spin–orbit coupling on its heavy atoms can change the masses markedly.", "Spin–orbit coupling splits a degenerate valence top, and in our tests on nine cubic crystals made the holes' density-of-states mass 1.8 times lighter.", "The remaining notes are on the crystal's structure and ground state.", "In an intermetallic compound, boride, carbide or silicide of a transition metal, the gap in r²SCAN can be too wide as well as too narrow."], "caution": "Some of these results are doubtful; see the notes after them.", "structure": {"cell": {"a": 5.946}, "sites": [["Ti", "4a", 0, 0, 0], ["Fe", "4c", 0.25, 0.25, 0.25], ["Ir", "4d", 0.75, 0.75, 0.75], ["Al", "4b", 0.5, 0.5, 0.5]], "relaxed_in": "r²SCAN", "starting_structure": "a calculated one from the Open Quantum Materials Database"}, "values": {"electron_mass_mₑ": 0.89, "electron_density_of_states_mass_mₑ": 4.7, "effective_density_of_conduction_states_at_300_K_per_cm3": 2.6e+20, "conduction_bottom_at": "X", "distance_to_the_next_conduction_band_eV": 0.0, "hole_mass_mₑ": 0.45, "hole_density_of_states_mass_mₑ": 1.0, "effective_density_of_valence_states_at_300_K_per_cm3": 2.6e+19, "valence_top_at": "Γ", "distance_to_the_next_valence_band_eV": 0.0}, "ground_state": {"method": "r²SCAN", "program": "dft", "energy_above_hull_meV_per_atom": 0, "magnetic_order": "none"}, "notes_on_the_results": {"notes": ["Three bands meet at the valence top.", "The gap of these bands, 0.60 eV, is well under HSE06's with spin–orbit coupling, 1.55, but HSE06 can overstate the gaps of such compounds, so either may be the nearer."]}, "run_times": {"this_property": ["r²SCAN single point with band energies, 7 runs (4 atoms, 432 k-points): from 5 s (bands at 1 k-point) to 11 s (bands at 320 k-points) on 4 vCPUs (AMD EPYC), summing to 51 s.", "BoltzTraP2, band interpolation and Boltzmann transport (4 atoms, 6 bands, 564 irreducible k-points): 40 s on 4 vCPUs (Intel Xeon).", "Together these used 6.1 vCPU-minutes."]}}